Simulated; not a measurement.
{"reaction": "[Mn(NH₃)₃(H₂O)₃]³⁺ + e⁻ ⇌ [Mn(NH₃)₃(H₂O)₃]²⁺", "what": "Reduction of Mn(III) with 3 × ammonia, at a net charge of +3, to Mn(II), with no proton", "ligand": {"name": "ammonia", "as_a_neutral_molecule": "NH₃", "SMILES_without_its_movable_protons,_and_with_its_donors_numbered": "[NH3:1]"}, "about": "An equilibrium in water at 25 °C and infinite dilution, of the sort that decides what wet etches, cleans and polishes dissolve and keep in solution. A complex here has one central atom, and is given in its lowest form found, with whatever number of bound waters that has. Ions and ligands are crossed to fill series, so many of these species would really precipitate, polymerise or react further, or form too slowly to be seen, and none of that is considered.", "series": ["Reduction of M(III) with 3 × ammonia, at a net charge of +3, to M(II), with no proton", "Reduction of Mn(III) with 3 × L, at a net charge of +3, to Mn(II), with no proton", "Reduction of Mn(III) with n × ammonia, at a net charge of +3, to Mn(II), with no proton", "Reduction of Mn(III) with 3 × ammonia, at a net charge of q, to Mn(II), with no proton"], "method": {"solvent": "There are two models of the water, both inside a continuum. The fuller one gives each solute 12 explicit outer waters, beyond any that are bound to its centre. The other has no outer waters. The continuum has no hydrogen bonds, and hydrates small or highly charged ions too weakly, so without outer waters a reaction that neutralises charge is often too favourable by many powers of ten.", "structures": "The learned potential OrbMol-v2, with a cheap continuum and corrections from DFT, searched the number of bound waters, the donors, the protons' places, the shape and the conformation. The lowest forms were then relaxed in B3LYP-D4 by PySCF, in C-PCM water with SMD's radii, with def2-SVP on H to F, def2-TZVP on heavier atoms (less the main groups' f functions), and diffuse functions on N, chalcogens and halogens. They were ranked by their free energy in ωB97M-V, the main method, less 8 kJ/mol for each bound water, which is our estimate of its gain from outer waters. The lowest was given outer waters, as were any close second and any likely form with one or two more bound waters, which may last only among outer ones. The lowest of those was then taken, by that method and the potential's vibrations, or by DFT's own where those were in doubt. It's used in every method. The model with no outer waters uses the form from which that cluster was begun, which needn't be its own lowest. Except under its clusters, a species is described below as it is with no outer waters.", "outer_waters": "The learned potential searched about 250 arrangements of the outer waters on that form, and B3LYP-D4 relaxed the whole of the likeliest cluster in which the solute keeps its protons and ligands. Its vibrations are from one-sided differences of DFT's forces, less the potential's estimate of their anharmonic error. A solute X has the chemical potential of X(H₂O)₁₂, less that of (H₂O)₁₂ at a twelfth of the liquid's concentration. One minimum so stands for the liquid's many arrangements. Bound waters may come off as it relaxes, which leaves more than 12 outer ones, and those further ones are subtracted at water's own chemical potential. The solute's conformation isn't searched again among the waters, so it may keep an inner hydrogen bond that they would really open. A free ligand, or an ion with only water's ligands, usually has the mean of two or three independent searches. Any CCSD(T) value with outer waters is ωB97M-V's, plus what CCSD(T) changes in the reaction without them, in which each proton is for this counted as H₃O⁺ less H₂O. There is none if a species has another form among the waters.", "free_energies": "All methods share the terms for nuclear motion: a rigid rotor with B3LYP-D4's unscaled harmonic vibrations, from differences of its forces, with Grimme's free-rotor entropy for modes under about 100 cm⁻¹. Small imaginary wavenumbers, which waters' nearly free turns often give, count as real. The terms include the spin's multiplicity and the symmetry number, which for a complex and its clusters is that of its donors on the nearest ideal polyhedron, halved if it's chiral and its ligand isn't. A linear complex has the whole molecule's, if that is larger. Other forms, conformers and orbital degeneracy aren't counted. Solutes are at 1 mol/L, and water is the pure liquid.", "stand_ins": "So it searched again, with a closed-shell element standing in for the centre, for the forms of [Mn(NH₃)₃(H₂O)₃]³⁺. DFT relaxed both results with the real element, and the second was taken if it was clearly lower or a new form.", "energies": "Final energies are single points by PySCF, in the def2-TZVPD basis with density fitting, in SMD's continuum of water at 25 °C, with SMD18's radii for Br and I and at least 2 Å for each metal. Elements past Kr have def2's scalar-relativistic core potentials, and there is no other relativity, no spin–orbit coupling and no counterpoise correction. The second continuum is C-PCM, with 1.2 times the van der Waals radii (1.32 Å for H, and at least 2.4 Å for metals) and no surface tensions. The values in a vacuum are on the same structures. There most ions with two or more negative charges don't bind their last electrons, which only the basis holds in. Open shells are unrestricted. Several fillings of the centre's open shell were tried where its levels lie close.", "water": "With outer waters, a water molecule's chemical potential is the step from (H₂O)₁₂ to (H₂O)₁₃, by the means of about 16 searches of each. Without them, it's that of one molecule in the continuum, at 55.34 mol/L.", "protons": "With outer waters, the proton's chemical potential is calculated, as the step from (H₂O)₁₂ to H⁺(H₂O)₁₂. Without them it isn't calculated: its hydration free energy is −1112.5 kJ/mol, which Tissandier and colleagues derived from measurements (as given by Kelly, Cramer and Truhlar, J. Phys. Chem. B 111, 408).", "electrons": "The electron is at the standard hydrogen electrode, with H₂ gas at 1 bar calculated in the same method.", "properties": "Charges, spins and Wiberg's bond orders are of ωB97M-V's orbitals in SMD, in intrinsic atomic orbitals that are built on the free atoms' Hartree–Fock orbitals. The frontier levels are that calculation's too, where the lowest empty one is often a diffuse state, and the dipole is about the centre of mass.", "tests": "Of 464 species that were searched again with twice the starts, 13 came out over 14 kJ/mol lower with outer waters, which is 2.5 powers of ten in a constant, and 13 as much higher. The largest fall was 25 kJ/mol. Of 925 searches of outer waters on ions that had several, 1 ended over 25 kJ/mol above their middle one, or the lower of two. Such a stray is left out, but wouldn't be noticed in a complex with a ligand, which nearly always has only one. In 189 reactions with no outer waters, ωB97M-V/def2-QZVPPD was 2.9 kJ/mol from the main method on average (4.2% of their free energies' mean size). In 189 reactions with no outer waters, ωB97M-V by Psi4 was 0.9 kJ/mol from the main method on average (1.3% of their free energies' mean size).", "runs": "The runs below include those on rival forms, whose warnings needn't apply to the forms that are used."}, "results": [{"model": "with 12 outer waters", "equation": "[Mn(NH₃)₃(H₂O)₃]³⁺ + e⁻ ⇌ [Mn(NH₃)₃(H₂O)₃]²⁺", "known_error": "Against 76 potentials that were measured, or follow from measured constants, ωB97M-V's values with 12 outer waters were 0.20 V off on average (34% of their mean size), with a mean error of +0.12. The other methods' average misses were: PBE0-D3(BJ) 0.19, r²SCAN-D4 0.31, CCSD(T) 0.08 (on 12). Between like-charged cases that differ only in the ion or the ligand, the 104 changes were off by 35% of their measured mean size, and 96% of the 83 of 0.2 V or more had the right sign. Within one oxidation state, the 46 changes were off by 14% of their measured mean size, and 100% of the 35 of 0.2 V or more had the right sign. The check of ωB97M-V, whose marks were 0.3 V, 50% and 85%, was passed. For the 11 with this case's charges, the mean error was +0.10, with a standard deviation of 0.11. For the 7 with this ion, the mean error was +0.19, with a standard deviation of 0.16. For the 5 with this ligand, the mean error was +0.09, with a standard deviation of 0.03.", "scatter": "Independent searches of one solute's outer waters scatter by about 6 kJ/mol, which here is a standard deviation of about 0.08 in the value.", "standard potential against the hydrogen electrode, in V": {"ωB97M-V": 1.24, "PBE0-D3(BJ)": 1.12, "r²SCAN-D4": 0.69}, "agreement": "The 3 methods agree in sign, and span 0.55, or 44% of ωB97M-V's value. They share the structures and the model of the water, whose errors aren't in that spread."}, {"model": "with no outer waters", "equation": "[Mn(NH₃)₃(H₂O)₃]³⁺ + e⁻ ⇌ [Mn(NH₃)₃(H₂O)₃]²⁺", "known_error": "Against 76 potentials that were measured, or follow from measured constants, ωB97M-V's values with no outer waters were 0.47 V off on average (83% of their mean size), with a mean error of +0.43. The other methods' average misses were: PBE0-D3(BJ) 0.36, r²SCAN-D4 0.27, LC-ωPBE-D3(BJ) 0.44, CCSD(T) 0.29 (on 12). Between like-charged cases that differ only in the ion or the ligand, the 104 changes were off by 29% of their measured mean size, and 99% of the 83 of 0.2 V or more had the right sign. Within one oxidation state, the 46 changes were off by 18% of their measured mean size, and 100% of the 35 of 0.2 V or more had the right sign. The check of ωB97M-V, whose marks were 0.3 V, 50% and 85%, was missed. For the 11 with this case's charges, the mean error was +0.71, with a standard deviation of 0.29. For the 7 with this ion, the mean error was +0.57, with a standard deviation of 0.27. For the 5 with this ligand, the mean error was +0.44, with a standard deviation of 0.12.", "standard potential against the hydrogen electrode, in V": {"ωB97M-V": 1.59, "PBE0-D3(BJ)": 1.3, "r²SCAN-D4": 0.88, "LC-ωPBE-D3(BJ)": 1.33}, "agreement": "The 4 methods agree in sign, and span 0.71, or 45% of ωB97M-V's value. They share the structures and the model of the water, whose errors aren't in that spread.", "in_another_continuum": {"ωB97M-V in C-PCM": 2.0}}], "free_energy's_parts_kJ_per_mol, with H₂ as the reductant": {"ωB97M-V energy in a vacuum": -59.3, "ωB97M-V SMD solvation": 1065.3, "the protons' cited hydration": -1112.5, "B3LYP-D4 nuclear motion, with spin and symmetry": -46.6, "total with no outer waters": -153.1, "ωB97M-V change to the model with outer waters": 33.2, "total with 12 outer waters": -119.9}, "species": [{"species": "[Mn(NH₃)₃(H₂O)₃]³⁺", "spin": "quintet", "spins_tried": ["quintet"], "ωB97M-V_⟨S²⟩": 6.052, "coordination_number": 6, "shape": "octahedral", "opposite_each_other": ["H₂O and H₂O", "H₂O and NH₃", "NH₃ and NH₃"], "bonds_to_the_centre": [{"donor": "NH₃", "B3LYP-D4_lengths_Å": [2.028, 2.029, 2.037], "ωB97M-V_bond_orders": [0.4, 0.4, 0.42]}, {"donor": "H₂O", "B3LYP-D4_lengths_Å": [2.031, 2.198, 2.203], "ωB97M-V_bond_orders": [0.27, 0.17, 0.17]}], "ωB97M-V_charges_e": {"Mn": 1.7, "NH₃, on average": 0.3, "H₂O, on average": 0.13}, "ωB97M-V_spin_on_the_centre": 4.01, "most_positive_proton": {"on": "O", "ωB97M-V_charge_e": 0.455, "B3LYP-D4_bond_length_Å": 0.974}, "ωB97M-V_levels_eV": {"highest filled": -11.218, "lowest empty": -2.027}, "ωB97M-V_dipole_D": 2.36, "ωB97M-V_SMD_solvation_energy_kJ_per_mol": -1886.0, "B3LYP-D4_zero_point_energy_kJ_per_mol": 501.6, "symmetry_number": 2, "searched": {"relaxations by the learned potential": 352, "constitutions ranked by DFT": 16, "forms that DFT began to relax": 18}, "B3LYP-D4_harmonic_wavenumbers_cm⁻¹": "46 75 81 104 111 112 127 142 153 161 174 184 199 211 246 254 296 339 372 382 428 466 484 497 578 596 688 695 700 706 720 732 760 1267 1267 1289 1561 1563 1565 1569 1570 1571 1575 1582 1597 3420 3421 3427 3526 3532 3533 3534 3535 3536 3707 3738 3741 3782 3814 3817", "B3LYP-D4_atoms_Å": "Mn 0.000 0.000 0.000; N -0.789 -1.632 0.930; H -0.184 -2.455 0.824; H -1.714 -1.895 0.574; H -0.889 -1.451 1.936; N 1.771 -0.429 0.890; H 1.684 -0.478 1.912; H 2.463 0.298 0.675; H 2.154 -1.324 0.567; N -1.813 0.400 -0.819; H -2.121 -0.359 -1.438; H -1.759 1.256 -1.382; H -2.545 0.541 -0.113; O 0.782 1.600 -0.976; O -0.433 1.345 1.690; O 0.506 -1.159 -1.798; H 0.843 -0.678 -2.573; H 0.946 2.406 -0.455; H -1.298 1.784 1.750; H 1.567 1.458 -1.536; H 0.224 2.027 1.907; H 1.074 -1.942 -1.704", "its_clusters_with_outer_waters": [{"hydrogen_bonds_given_to_the_outer_waters": 12, "hydrogen_bonds_taken_from_them": 2, "ωB97M-V_charge_on_them_e": 0.57, "B3LYP-D4_bonds_to_the_centre_Å": {"NH₃": [2.025, 2.033, 2.043], "H₂O": [1.997, 2.231, 2.26]}, "ωB97M-V_chemical_potential_less_that_with_no_outer_waters_kJ_per_mol": -26.7}], "the_first_cluster's_B3LYP-D4_atoms_Å": "Mn 0.000 0.000 0.000; N -0.663 -1.516 1.168; H 0.051 -2.256 1.263; H -1.526 -1.944 0.802; H -0.853 -1.153 2.114; N 1.894 -0.312 0.700; H 2.100 0.302 1.493; H 2.575 -0.096 -0.034; H 2.051 -1.287 1.001; N -1.879 0.270 -0.728; H -2.460 -0.581 -0.666; H -1.823 0.542 -1.714; H -2.366 1.022 -0.221; O 0.609 1.577 -1.064; O -0.325 1.538 1.623; O 0.454 -1.307 -1.750; H 0.933 -0.776 -2.431; H 1.126 2.246 -0.529; H -0.398 1.127 2.523; H 1.101 1.358 -1.907; H 0.406 2.197 1.616; H 1.002 -2.124 -1.594; O 1.755 -3.176 1.300; H 1.838 -3.502 0.372; H 2.147 -3.854 1.868; O 1.680 0.594 -3.269; H 2.642 0.573 -3.384; H 1.299 0.882 -4.141; O 1.746 -3.646 -1.371; H 1.071 -4.286 -1.725; H 2.560 -3.802 -1.874; O -2.952 2.270 1.284; H -1.981 2.241 1.441; H -3.186 3.208 1.220; O -3.622 0.699 3.453; H -3.499 1.334 2.706; H -4.038 1.215 4.160; O 1.747 3.116 0.759; H 2.652 2.819 1.037; H 1.778 4.083 0.713; O -0.312 -5.155 -2.259; H -0.158 -5.663 -3.070; H -0.873 -4.389 -2.530; O 4.192 2.215 1.526; H 4.173 1.797 2.402; H 4.530 1.523 0.935; O 0.622 1.364 -5.639; H 0.133 2.201 -5.589; H -0.021 0.726 -5.990; O -1.678 -2.806 -2.701; H -0.958 -2.168 -2.480; H -2.025 -2.534 -3.564; O -3.041 -2.429 -0.356; H -2.708 -2.669 -1.252; H -3.981 -2.660 -0.343; O -0.991 0.047 3.734; H -0.669 0.063 4.648; H -1.957 0.270 3.774"}, {"species": "[Mn(NH₃)₃(H₂O)₃]²⁺", "spin": "sextet", "spins_tried": ["sextet"], "ωB97M-V_⟨S²⟩": 8.752, "coordination_number": 6, "shape": "octahedral", "opposite_each_other": ["H₂O and NH₃", "H₂O and NH₃", "H₂O and NH₃"], "bonds_to_the_centre": [{"donor": "NH₃", "B3LYP-D4_lengths_Å": [2.241, 2.241, 2.242], "ωB97M-V_bond_orders": [0.2, 0.2, 0.2]}, {"donor": "H₂O", "B3LYP-D4_lengths_Å": [2.286, 2.287, 2.29], "ωB97M-V_bond_orders": [0.13, 0.13, 0.13]}], "ωB97M-V_charges_e": {"Mn": 1.44, "NH₃, on average": 0.12, "H₂O, on average": 0.07}, "ωB97M-V_spin_on_the_centre": 4.81, "most_positive_proton": {"on": "O", "ωB97M-V_charge_e": 0.429, "B3LYP-D4_bond_length_Å": 0.971}, "ωB97M-V_levels_eV": {"highest filled": -9.13, "lowest empty": 0.427}, "ωB97M-V_dipole_D": 3.13, "ωB97M-V_SMD_solvation_energy_kJ_per_mol": -820.7, "B3LYP-D4_zero_point_energy_kJ_per_mol": 481.8, "symmetry_number": 3, "searched": {"relaxations by the learned potential": 352, "constitutions ranked by DFT": 14, "forms that DFT began to relax": 9}, "other_forms": [{"form": "[Mn(NH₃)₃(H₂O)₂]²⁺", "spin": "sextet", "shape": "trigonal bipyramidal", "donors": {"NH₃": 3, "H₂O": 2}, "free_energy_above_it_with_no_outer_waters_kJ_per_mol": {"ωB97M-V": 11.7, "PBE0-D3(BJ)": 6.8, "r²SCAN-D4": 10.6, "LC-ωPBE-D3(BJ)": 4.9}}, {"form": "[Mn(NH₃)₃(H₂O)]²⁺", "spin": "sextet", "shape": "tetrahedral", "donors": {"NH₃": 3, "H₂O": 1}, "free_energy_above_it_with_no_outer_waters_kJ_per_mol": {"ωB97M-V": 21.3, "PBE0-D3(BJ)": 12.9, "r²SCAN-D4": 20.9, "LC-ωPBE-D3(BJ)": 9.1}}], "B3LYP-D4_harmonic_wavenumbers_cm⁻¹": "33i 31 61 64 71 73 82 95 101 105 107 113 116 120 135 205 207 273 308 314 323 327 332 336 444 454 458 469 483 488 507 508 512 1177 1178 1179 1576 1578 1579 1585 1586 1587 1589 1590 1590 3449 3450 3451 3560 3561 3561 3562 3562 3562 3757 3757 3760 3834 3834 3836", "B3LYP-D4_atoms_Å": "Mn 0.000 0.000 0.000; N -0.648 1.292 1.713; H 0.135 1.602 2.294; H -1.302 0.816 2.341; H -1.123 2.140 1.393; N -2.049 -0.770 -0.482; H -2.547 -1.093 0.352; H -2.026 -1.563 -1.128; H -2.647 -0.062 -0.916; N 0.594 -1.762 1.253; H -0.057 -1.935 2.024; H 1.517 -1.640 1.678; H 0.639 -2.632 0.715; O -0.358 1.710 -1.476; O 0.959 -1.062 -1.788; O 2.064 0.970 0.155; H -0.888 1.512 -2.264; H 0.445 2.140 -1.812; H 0.786 -0.655 -2.652; H 0.737 -2.000 -1.903; H 2.404 1.136 1.049; H 2.775 0.493 -0.302", "its_clusters_with_outer_waters": [{"hydrogen_bonds_given_to_the_outer_waters": 8, "hydrogen_bonds_taken_from_them": 2, "ωB97M-V_charge_on_them_e": 0.38, "B3LYP-D4_bonds_to_the_centre_Å": {"NH₃": [2.256, 2.26, 2.267], "H₂O": [2.25, 2.28, 2.284]}, "ωB97M-V_chemical_potential_less_that_with_no_outer_waters_kJ_per_mol": -0.6}], "the_first_cluster's_B3LYP-D4_atoms_Å": "Mn 0.000 0.000 0.000; N -0.809 1.262 1.701; H -0.082 1.810 2.167; H -1.263 0.705 2.428; H -1.508 1.933 1.372; N -2.070 -0.710 -0.564; H -2.112 -1.728 -0.683; H -2.408 -0.302 -1.438; H -2.767 -0.476 0.147; N 0.424 -1.827 1.254; H -0.418 -2.265 1.642; H 1.033 -1.606 2.045; H 0.902 -2.551 0.713; O -0.200 1.795 -1.392; O 0.875 -1.080 -1.812; O 2.059 0.738 0.527; H -0.966 1.728 -2.010; H 0.592 1.855 -1.991; H 0.539 -0.746 -2.683; H 0.725 -2.061 -1.789; H 2.146 1.683 0.823; H 2.713 0.597 -0.189; O -4.437 0.107 -3.064; H -4.279 -0.840 -3.204; H -4.814 0.159 -2.172; O 3.366 0.011 -1.797; H 2.571 -0.574 -1.872; H 4.138 -0.534 -2.009; O 2.374 4.616 -2.170; H 2.184 5.312 -2.817; H 1.613 4.630 -1.543; O 0.484 -3.730 -1.522; H -0.432 -3.837 -1.160; H 0.512 -4.277 -2.320; O 1.240 3.000 4.041; H 0.377 3.411 4.204; H 1.112 2.068 4.279; O 0.146 0.115 -4.175; H -0.711 0.554 -3.975; H 0.803 0.823 -4.021; O 1.951 2.037 -3.048; H 2.633 1.448 -2.658; H 2.201 2.963 -2.815; O 0.313 4.254 -0.354; H -0.039 3.396 -0.703; H -0.453 4.828 -0.203; O -2.153 -3.272 2.219; H -2.989 -2.861 2.492; H -2.023 -4.004 2.843; O 2.187 3.284 1.428; H 1.485 3.722 0.896; H 1.826 3.218 2.340; O -2.122 1.534 -3.340; H -2.324 2.327 -3.859; H -2.977 1.045 -3.245; O -2.031 -3.820 -0.475; H -2.107 -3.719 0.504; H -2.619 -4.552 -0.711"}], "run_times": ["a search by a learned potential (OrbMol-v2, with a cheap continuum), with single points and forces by B3LYP-D4 in C-PCM water in PySCF, 2 runs (22 atoms): 359 to 422 s each on 8 vCPUs (AMD EPYC).", "relaxation of the likeliest forms by B3LYP-D4 in C-PCM water, in PySCF, 3 runs (22 to 25 atoms): 801 to 885 s each on 8 vCPUs (AMD EPYC, Intel Xeon).", "a search by a learned potential (OrbMol-v2, with a cheap continuum and a closed-shell stand-in for the centre), with single points and forces by B3LYP-D4 in C-PCM water in PySCF (22 atoms): 376 s on 8 vCPUs (Intel Xeon).", "a search by a learned potential (OrbMol-v2, with a cheap continuum), with single points by B3LYP-D4 in C-PCM water in PySCF, 2 runs (3 to 25 atoms): 18 to 235 s each on 8 vCPUs (AMD EPYC).", "relaxation of the likeliest forms by B3LYP-D4 in C-PCM water, in PySCF (3 atoms): 17 s on 4 vCPUs (AMD EPYC).", "vibrations by B3LYP-D4 in C-PCM water, in PySCF, 2 runs (2 to 3 atoms): 5 to 7 s each on 4 vCPUs (AMD EPYC).", "def2-TZVPD single points in PySCF, in four functionals in SMD water, and in ωB97M-V also in C-PCM and a vacuum, 8 runs (2 to 22 atoms): 5 to 797 s each on 4 vCPUs (AMD EPYC).", "vibrations by B3LYP-D4 in C-PCM water, in PySCF, 4 runs (16 to 22 atoms): 309 to 609 s each on 16 vCPUs (AMD EPYC, Intel Xeon).", "a search of outer waters by a learned potential (OrbMol-v2, with a cheap continuum), 2 runs (58 atoms): 1,104 to 1,115 s each on 32 vCPUs (AMD EPYC).", "relaxation with outer waters by B3LYP-D4 in C-PCM water, in PySCF, 2 runs (58 atoms): 1,013 to 1,235 s each on 16 vCPUs (Intel Xeon).", "vibrations with outer waters by B3LYP-D4 in C-PCM water, in PySCF, 6 runs (58 atoms): 1,679 to 2,076 s each on 32 vCPUs (AMD EPYC, Intel Xeon).", "def2-TZVPD single points in PySCF, in three functionals in SMD water, 2 runs (58 atoms): 1,395 to 1,821 s each on 16 vCPUs (AMD EPYC, Intel Xeon).", "relaxation by B3LYP-D4 in C-PCM water, in PySCF (2 atoms): 17 s on 4 vCPUs (AMD EPYC)."]}